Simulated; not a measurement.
{"formula": "Cs2Cu2Br5", "space_group": "C2/m", "property": "relaxed structure and formation energy", "method": {"name": "r²SCAN+rVV10", "program": "dft"}, "notes": ["A learned potential took the relaxation's first steps, and DFT finished it. No distortion of lower symmetry was looked for, except any that an order of spins or orbitals brings, so the crystal may be unstable against one.", "The hull is built from a list of measured and predicted phases of these elements, in the same method. Most of those were relaxed by a learned potential and then loosely by DFT, which in a few left the potential's cell as it was.", "In our tests the cohesive energies of 22 transition metals missed by 0.4 eV per atom on average, and a compound carries its elements' errors in proportion.", "The states at the Fermi level are averaged over about 0.1 eV.", "A label such as Br1 counts that element's sites, in the structure's order.", "The formation energy is relative to bcc Cs, fcc Cu and solid Br₂.", "Our list of phases has no other structure of this formula, so none was compared.", "r²SCAN binds monovalent Cu in halides too weakly against divalent Cu and the metal, by 0.3 to 0.5 eV for each Cu atom in our tests against measurement. So it makes the real CuCl, CuBr and CuI unstable, and halides with less Cu too stable.", "Without a U, r²SCAN+rVV10 can turn an insulating oxide or halide with moments into a metal.", "r²SCAN+rVV10 can give a metal moments that are too large, or that the real one lacks, and can choose the wrong order."], "structure": {"cell": {"a": 13, "b": 5.157, "c": 8.487, "beta": 95.05}, "sites": [["Cs", "4i", 0.4212, 0, 0.7084], ["Cu", "4i", 0.174, 0, 0.8784], ["Br", "2a", 0, 0, 0], ["Br", "4i", 0.1337, 0, 0.6002], ["Br", "4i", 0.2931, 0, 0.1163]], "relaxed_in": "r²SCAN+rVV10", "before_relaxation": {"source": "a calculated one from the Alexandria database", "space_group": "C2/m", "cell": {"a": 13.506, "b": 5.253, "c": 8.858, "beta": 97.57}, "sites": [["Cs", "4i", 0.416, 0, 0.7086], ["Cu", "4i", 0.1713, 0, 0.8828], ["Br", "2a", 0, 0, 0], ["Br", "4i", 0.1296, 0, 0.6126], ["Br", "4i", 0.298, 0, 0.1056]]}}, "values": {"formation_energy_eV_per_atom": -1.148, "energy_above_hull_meV_per_atom": 14, "cohesive_energy_eV_per_atom": 3.06, "band_gap_eV": 0.0, "states_at_fermi_level_per_eV_per_atom": 0.13, "unenhanced_sommerfeld_coefficient_mJ_per_K2_per_mol_of_atoms": 0.3, "density_g_per_cm3": 4.64, "volume_Å3_per_atom": 31.49, "magnetic_order": "antiferromagnetic", "kind_of_order_is_decided_in_this_method": true, "net_moment_μB_per_formula_unit": 0.0, "dimensions_of_bonding": 3, "is_polar": false, "nearest_neighbours_Å": {"Cu–Br": 2.37, "Cs–Cu": 3.64}, "neighbours": {"Cs": "1 Cu at 3.64 Å, 11 Br at 3.66 to 4.17 Å and 1 Cs at 4.24 Å", "Cu": "5 Br at 2.37 to 2.61 Å and 1 Cs at 3.64 Å [CuBr₅ square pyramid]", "Br1": "2 Cu at 2.57 Å (180° apart) and 4 Cs at 3.66 Å", "Br2": "1 Cu at 2.37 Å and 5 Cs (2 at 3.70, 1 at 3.77 and 2 at 3.95 Å)", "Br3": "3 Cu (1 at 2.43 and 2 at 2.61 Å) and 4 Cs (1 at 3.88, 1 at 3.97 and 2 at 4.17 Å)"}, "shortest_distances_of_other_pairs_Å": {"Cu–Cu": 3.75}, "lowest_mixture_of_other_formulas": [{"formula": "CsCuBr3", "space_group": "I4/mmm", "share_of_atoms": 0.37, "formation_energy_eV_per_atom": -1.117, "structure_is_by_analogy": true}, {"formula": "Cs3Cu2Br5", "space_group": "Pnma", "share_of_atoms": 0.37, "formation_energy_eV_per_atom": -1.389, "structure_is_from": "the Materials Project"}, {"formula": "CsCu2Br4", "space_group": "I4/m", "share_of_atoms": 0.259, "formation_energy_eV_per_atom": -0.904, "structure_is_from": "Alexandria"}], "energy_above_that_mixture_meV_per_atom": 14}, "notes_on_the_results": {"notes": ["Through its 5 Br, Cu shares edges with 2 Cu, and corners with 3 Cu (Cu–Br–Cu 161 to 180°). That count leaves out Cs.", "Its electrons could fill whole bands, but these overlap the next by at least 1.00 eV."], "on_the_method": {"known_error": "On compounds with a large volume per atom in our tests, it missed measured formation enthalpies by 0.06 eV per atom and volumes by 1.7% on average. Its competing phases and elements may have used any of our builds. Put on one zero, their energies agreed within 0.13 meV per atom in nine of ten, but about one magnetic run in fifty ended in another state."}}, "run_times": {"relaxation_and_ground_state": ["The learned potential PET-MAD, first guess at the structure, which DFT may not use (9 atoms): 17 s on 4 vCPUs (AMD EPYC).", "r²SCAN+rVV10 single point, 2 runs (9 atoms): 6 s (72 k-points, light settings) and 7 s (30 k-points, spin-polarised) on 4 vCPUs (AMD EPYC).", "r²SCAN+rVV10 single point, 14 runs (spin-polarised): from 3 s (9 atoms, 80 k-points, light settings) to 18 s (9 atoms, 300 k-points) on 16 vCPUs (AMD EPYC), summing to 93 s.", "r²SCAN+rVV10 relaxation, 2 runs (9 atoms, 162 k-points, spin-polarised): 13 s (6 steps) and 14 s (4 steps) on 16 vCPUs (AMD EPYC).", "r²SCAN+rVV10 single point with band energies (9 atoms, 300 k-points, bands at 236 k-points, spin-polarised): 26 s on 16 vCPUs (AMD EPYC).", "Together these used 41 vCPU-minutes."]}}